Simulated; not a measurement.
{"formula": "YNi", "space_group": "Pnma", "property": "relaxed structure and ground state", "method": {"name": "r²SCAN", "program": "VASP 6.6.1", "in_general": "The crystal is relaxed with density functional theory in VASP, a plane-wave PAW code, using r²SCAN, a meta-GGA functional, with spin. DFT starts from a learned potential's guess (PET-MAD or PET-OMat) where that lies near the starting structure, and from the starting structure too where the guess goes far. A few collinear magnetic orders are tried wherever a moment survives, and the relaxation keeps the starting symmetry unless such an order lowers it. All this is at 0 K, for perfectly ordered crystals, without zero-point energy, spin–orbit coupling, a Hubbard U or long-range dispersion forces. VASP gives the energies, forces and stresses, and our own optimiser moves the atoms and the cell, with the stress corrected for the finite cutoff."}, "values": {"volume_Å3_per_atom": 20.13, "density_g_per_cm3": 6.09, "formation_energy_eV_per_atom": -0.372, "cohesive_energy_eV_per_atom": 4.75, "band_gap_eV": 0.0, "magnetic_order": "none"}, "structure": {"cell": {"a": 7.21, "b": 4.079, "c": 5.476}, "sites": [["Y", "4c", 0.18, 0.25, 0.1304], ["Ni", "4c", 0.0353, 0.25, 0.6165]], "relaxed_in": "r²SCAN", "starting_structure": "a measured one from the Crystallography Open Database", "before_relaxation": {"space_group": "Pnma", "cell": {"a": 7.156, "b": 4.124, "c": 5.515}, "sites": [["Y", "4c", 0.1798, 0.25, 0.1325], ["Ni", "4c", 0.0357, 0.25, 0.6233]]}}, "measured": ["Measured at an unlisted temperature: a = 7.156 Å, b = 4.124 Å and c = 5.515 Å (Klepp and Parthé, Acta Crystallographica B 36, 3093, 1980; COD 2106095). The relaxed volume is 1.1% smaller. In the measured cell, the relaxed fractional coordinates put every atom within 0.04 Å of its measured place."], "notes_on_the_results": {"notes": ["Relaxed YNi: space group Pnma, 8 atoms in the primitive cell, 20.13 Å³ per atom, 6.09 g/cm³", "Neighbours: Y has 7 Ni at 2.86 to 3.00 Å and 6 Y (4 at 3.56 and 2 at 3.60 Å). Ni has 2 Ni at 2.46 Å (112° apart) and 7 Y at 2.86 to 3.00 Å.", "Formation energy: −0.372 eV per atom, from hcp Y (space group P6_3/mmc, ferromagnetic in r²SCAN, unlike the real metal; the moments lower it by about 40 meV per atom) and ferromagnetic fcc Ni (space group Fm-3m).", "Cohesive energy: 4.75 eV per atom, from free atoms. The elements' own are Y 4.13, Ni 4.63. These all leave out spin–orbit coupling, which usually lowers a free atom's energy more than a bound one's, and so would probably lower the crystal's cohesive energy by up to about 0.06 eV per atom.", "Magnetism: no moments. No lower state came from starting with parallel or opposed spins.", "Band gap (r²SCAN): none, so it is a metal. The density of states at the Fermi level, averaged over about 0.1 eV, is 0.70 per eV per atom."]}, "run_times": {"this_calculation": ["VASP, r²SCAN single point, 7 runs (8 atoms, light settings): from 3.9 min (36 k-points, spin-polarised) to 14 min (144 k-points, spin-polarised) on 4 vCPUs (Intel Xeon), summing to 62 min.", "VASP, r²SCAN single point, 4 runs: from 3.0 min (8 atoms, 280 k-points) to 11 min (16 atoms, 72 k-points, spin-polarised, light settings) on 16 vCPUs, summing to 27 min.", "The learned potential PET-OMat, finite-difference Hessian to precondition DFT's relaxation (8 atoms): 14 s on 4 vCPUs (AMD EPYC).", "VASP, r²SCAN relaxation (8 atoms, 120 k-points, 2 steps): 3.9 min on 16 vCPUs (AMD EPYC).", "VASP, r²SCAN single point with band energies (8 atoms, 280 k-points, bands at 150 k-points): 8.5 min on 16 vCPUs (AMD EPYC).", "Together these used 15 vCPU-hours."]}}